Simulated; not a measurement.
{"formula": "Y3Mg2RhIr2In", "space_group": "Amm2", "property": "orbital make-up of the electronic states", "method": {"name": "r²SCAN, with Löwdin's projections of the states", "program": "our DFT code", "known_error": "In our tests on 61 crystals, our DFT code and VASP agreed within 0.05 eV on a centre and 1 point on a share nine times in ten, but another choice of orbitals often changes a share by 10 to 60% of itself, and typically moves a centre by 0.1 eV, or by 0.3 for an early metal's d and 0.7 for a metal's p."}, "notes": ["Our DFT code projects the states on free atoms' orbitals, made orthogonal by Löwdin's method, and our own script averages over energy, so counts and shares are approximate.", "A shell's centre is the mean energy of the middle 80% of its filled states, over all its element's atoms, and its marks are the means around their 10% and 90% points. Its count includes its share of the bonds, so a formally empty shell has one too.", "Energies are from the Fermi level, and states are counted down to −12 eV, or −17 for Y 4d, In 5s and In 5p. A shell may have gaps between its marks, so its centre is a mean and needn't be a level. Weight in a distant band can pull a mark far out, and the centre too.", "Densities of states are of both spins, and are converged to about 5%, except beside narrow peaks and in dips. Those at the Fermi level are averaged over about 0.1 eV, so beside a steep edge they take in its tail.", "The rest of the states lies in shells that aren't named, such as most elements' outer s, or in no orbital, as between the atoms. Most metals' empty p shells aren't projected on, so their neighbours' counts and shares take in part of that weight.", "The d shell of Y is wide enough to take in part of the neighbours' states, so its weight in the filled states and at the Fermi level can be too high.", "These states are calculated without spin–orbit coupling, which would split In 5p and Ir 5d."], "structure": {"cell": {"a": 3.998, "b": 12.688, "c": 7.356}, "sites": [["Y", "2a", 0, 0, 0], ["Y", "4d", 0, 0.2049, 0.3776], ["Mg", "4e", 0.5, 0.1231, 0.7096], ["Rh", "2a", 0, 0, 0.5874], ["Ir", "4e", 0.5, 0.1683, 0.0824], ["In", "2b", 0.5, 0, 0.3387]], "relaxed_in": "r²SCAN", "starting_structure": "a calculated one from the Open Quantum Materials Database"}, "values": {"filled_shells": {"Y 4d": {"electrons_per_atom": 2.1, "centre_eV": -2.51, "lower_mark_eV": -4.4, "upper_mark_eV": -0.5}, "Rh 4d": {"electrons_per_atom": 8.7, "centre_eV": -2.3, "lower_mark_eV": -3.4, "upper_mark_eV": -1.4}, "Ir 5d": {"electrons_per_atom": 8.3, "centre_eV": -2.39, "lower_mark_eV": -3.4, "upper_mark_eV": -1.4}, "In 5s": {"electrons_per_atom": 1.2, "centre_eV": -6.28, "lower_mark_eV": -7.6, "upper_mark_eV": -2.0}, "In 5p": {"electrons_per_atom": 2.3, "centre_eV": -3.02, "lower_mark_eV": -5.1, "upper_mark_eV": -0.5}}, "states_at_the_fermi_level_per_eV_per_atom": 0.65, "mean_states_per_eV_per_atom_in_ranges_from_the_fermi_level": {"−1.5 to 0 eV": 0.49, "−0.3 to 0 eV": 0.55, "0 to 0.3 eV": 0.63, "0 to 1.5 eV": 0.64}, "shares_at_the_fermi_level_percent": {"Y 4d": 39, "Ir 5d": 14, "In 5p": 12, "Rh 4d": 7, "In 5s": 1, "the rest": 26}, "states_at_the_fermi_level_per_eV_per_atom_of_its_element": {"Y 4d": 0.77, "Rh 4d": 0.41, "Ir 5d": 0.41, "In 5s": 0.077, "In 5p": 0.72}}, "ground_state": {"method": "r²SCAN", "program": "our DFT code", "energy_above_hull_meV_per_atom": 24, "magnetic_order": "none"}, "notes_on_the_results": {"notes": ["Within 1.5 eV of the Fermi level the density of states, per eV and atom and averaged over about 0.1 eV, is highest (0.83) at −1.25 eV. Within 1.5 eV of the Fermi level it is lowest (0.24) at −0.50 eV."]}, "run_times": {"this_property": ["Our DFT code, r²SCAN single point with density of states (9 atoms, 324 k-points, 2,057-point k-mesh for the density of states): 47 s on 16 vCPUs (AMD EPYC)."]}}